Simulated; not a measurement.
{"formula": "Cs2Ag2TiS4", "space_group": "P4_2/mcm", "property": "the gap in a hybrid whose share of exact exchange follows the crystal's screening", "method": {"name": "a dielectric-dependent hybrid, starting from the crystal as relaxed in r²SCAN+rVV10", "program": "dft", "run_in": "DD-r²SCANH with spin–orbit coupling", "in_general": "DD-r²SCANH is r²SCAN with a share 1/ε∞ of exact exchange at every range. Elements beyond Ni bring spin–orbit coupling, except beside some lanthanides. Zero-point motion, narrowing wide gaps by up to 1 eV, is omitted. Allowing for both, over 39 solids (Riemelmoser et al., 2026, Nat. Commun. 17, 8323) its mean error was 0.1 eV for gaps under 4.5 eV and 0.4 above. HSE06 rivals it only below 2 eV. The DFT code gives the permittivity and the levels, and our own scripts find the band edges among them.", "caveats": ["This hybrid has no fitted number, but its authors chose r²SCAN as its base by agreement with measured band gaps, and this crystal may have been among those compared."]}, "structure": {"cell": {"a": 6.005, "c": 13.597}, "sites": [["Cs", "4i", 0.2714, 0.2714, 0], ["Ag", "4e", 0, 0.5, 0.25], ["Ti", "2b", 0, 0, 0.25], ["S", "8o", 0.2158, 0.2158, 0.3513]], "relaxed_in": "r²SCAN+rVV10", "starting_structure": "a measured one from the Crystallography Open Database"}, "values": {"band_gap_by_DD-r²SCANH_in_eV": 3.02, "excess_of_the_least_direct_gap_over_the_band_gap_by_DD-r²SCANH_in_eV": 0.52, "electronic_permittivity_by_r²SCAN": 4.65}, "notes_on_the_results": {"notes": ["The DFT code calculated the crystal as relaxed in r²SCAN+rVV10, with no atom moved, in the dielectric-dependent hybrid DD-r²SCANH, which here is r²SCAN with 21.5% exact exchange at every range.", "That share is the inverse of the electronic permittivity, which by perturbation theory in r²SCAN is 4.65, the mean of the principal values 4.12, 4.91 and 4.91.", "Band gap in DD-r²SCANH, with spin–orbit coupling: 3.02 eV, indirect, from M to Γ. The least direct gap is 3.54 eV, at M. Without the coupling the band gap is the same. The change that the coupling makes was found on a coarser k-mesh."]}, "run_times": {"this_calculation": ["r²SCAN DFPT permittivity and Born charges with their ground state (18 atoms, 32 k-points, further k-points of its own for the field's response): 26 s on 16 vCPUs (AMD EPYC).", "r²SCAN-based global hybrid single point with band energies, 2 runs (18 atoms): 67 s (8 k-points, bands at 3 k-points) and 2.4 min (18 k-points, bands at 4 k-points) on 16 vCPUs (Intel Xeon).", "r²SCAN+SOC single point with band energies (18 atoms, 16 k-points, with a search for the band edges over many further k-points): 13 s on 16 vCPUs (AMD EPYC).", "r²SCAN-based global hybrid+SOC single point (18 atoms, 8 k-points): 4.7 min on 16 vCPUs (Intel Xeon).", "Together these used 2.4 vCPU-hours."]}}